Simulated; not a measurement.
{"material": "amorphous As₁₃Te₆₆Se₂₁", "family": "selector and phase-change alloys", "design": {"base": "Te", "second": "As", "second_percent": 13, "third": "Se", "third_percent": 21, "fourth": null, "fourth_percent": 0}, "nominal_atomic_percent": {"As": 13.0, "Se": 21.0, "Te": 66.0}, "method": "One cell of this glass. A learned potential (a NEP) made a melt of about 100 atoms at 1400 K. The DFT code then cooled it on r²SCAN+rVV10's own forces, from 1200 to 300 K at 14 K/ps under 0.3 GPa, at Γ, with large-core PAW datasets, a cutoff of 300 eV, a smearing of 0.15 eV, steps of 10 fs and a loose convergence of the electrons. It then relaxed the atoms and the volume at 0 K, with its usual datasets. One cell's values scatter about the glass's. The load was chosen to bring six trial glasses near their measured densities when a learned potential cooled them. So fast a quench leaves more disorder than a real glass has, and the composition may really crystallise or unmix. The DFT code calculated the cells in r²SCAN+rVV10 at Γ, without spin. A cell counts as relaxed if no force is over 0.15 eV/Å. A learned potential proposes how the ions follow a strain or a field, and directions in which it slides are pinned. That can leave one cell's modulus a fifth too high. The moduli are Voigt's averages, an upper bound. Neighbours are counted within 0.4 Å of the sum of their covalent radii but not across four-membered rings, and their means are over the atoms. The mean bond length averages each kind of bond's median. The formation energy is from the elements' crystals, in the same build and at the same cutoff but on their own k-meshes, with no correction. The electrons' responses are plain r²SCAN's. ε∞ and the Born charges are by perturbation theory, on a shifted 2×2×2 mesh. The spectrum is the DFT code's, of independent electrons on a 2×2×2 mesh, with the empty bands raised by HSE06's shift. Tauc's line is fitted where α is 100,000 to 400,000 per cm. The index is at 1550 nm, from that spectrum alone. The index leaves out the defects' absorption, below the Tauc gap or under 0.25 eV in r²SCAN. From that cut up to the foot of the range of Tauc's fit, or to 0.2 eV above the cut if that is higher, ε₂ is capped by a curve of Tauc's form, (1 − cut/E)², which is scaled to meet the spectrum there, so that ε₂ falls to zero with no step. That shape is a choice. The cut, and the share of ε₂ that the cap keeps, are the whole glass's. A nearly gapless cell's index can be a fifth from the others'. In plain r²SCAN this cell's gap is 0.87 eV at Γ, but 0.62 eV on the spectrum's mesh, so a gap at Γ overstates its band gap.", "check_against_measurements": "None of these values has been checked against measurements.", "atoms_in_the_cell": {"As": 14, "Se": 21, "Te": 67}, "density_g_per_cm3": 5.258, "youngs_modulus_gpa": null, "mean_coordination": 2.157, "mean_bond_length_angstrom": 2.654, "formation_energy_ev_per_atom": 0.083, "static_dielectric_constant": 19.884, "refractive_index": 3.735, "tauc_gap_ev": 0.985, "bulk_modulus_gpa": null, "shear_modulus_gpa": null, "electronic_dielectric_constant": 13.188, "hse06_gap_between_levels_at_gamma_ev": 1.23, "failures": [], "structure_relaxed_by_dft": {"cubic_cell_side_angstrom": 15.262, "positions_angstrom": {"As": [[13.681, 5.148, 14.886], [12.315, 8.342, 5.898], [0.632, 5.837, 0.526], [5.461, 6.451, 14.528], [4.28, 9.296, 5.721], [2.405, 3.523, 4.264], [11.407, 1.198, 2.967], [7.995, 9.953, 10.491], [11.799, 12.176, 6.451], [3.397, 2.594, 0.954], [13.105, 13.489, 10.544], [3.535, 9.652, 3.361], [8.617, 4.069, 14.095], [1.759, 10.642, 8.134]], "Se": [[10.702, 9.937, 6.695], [1.028, 11.423, 1.877], [8.341, 3.896, 3.031], [10.593, 5.403, 13.646], [0.207, 0.027, 9.181], [8.881, 0.953, 0.497], [13.938, 14.07, 12.825], [10.123, 13.616, 5.486], [2.098, 8.739, 6.633], [12.778, 11.793, 4.296], [6.89, 6.329, 5.376], [2.327, 2.407, 6.415], [8.956, 13.525, 10.917], [12.024, 2.64, 1.118], [0.081, 7.805, 1.816], [3.526, 1.706, 3.218], [4.712, 5.469, 8.185], [13.449, 7.644, 7.934], [5.716, 2.841, 0.399], [7.329, 9.326, 3.952], [12.299, 14.567, 1.687]], "Te": [[12.153, 5.27, 7.506], [14.613, 3.883, 7.223], [9.548, 10.67, 3.618], [12.173, 5.113, 1.842], [10.152, 4.103, 4.809], [5.738, 10.606, 2.266], [4.985, 7.191, 10.076], [2.432, 9.81, 10.542], [11.794, 11.325, 11.179], [8.63, 11.951, 8.902], [2.754, 15.112, 6.06], [1.77, 3.826, 10.289], [13.905, 5.356, 11.341], [0.7, 2.55, 13.335], [7.652, 0.85, 4.216], [5.146, 8.753, 13.271], [9.431, 2.838, 7.151], [3.043, 0.067, 0.296], [14.496, 11.355, 0.092], [9.277, 7.037, 7.899], [13.21, 9.025, 0.964], [10.04, 7.047, 0.269], [6.775, 0.323, 8.356], [0.81, 13.711, 3.192], [11.561, 4.469, 10.186], [6.67, 12.595, 5.851], [9.798, 7.996, 10.436], [9.115, 2.517, 12.038], [7.815, 6.524, 3.042], [2.664, 0.676, 12.827], [4.268, 6.222, 5.115], [5.785, 2.087, 10.217], [4.033, 11.997, 6.208], [11.032, 15.063, 10.223], [0.204, 14.312, 6.742], [4.361, 13.358, 9.998], [15.207, 3.539, 3.183], [7.051, 5.566, 12.624], [2.76, 9.468, 14.386], [9.078, 9.094, 13.795], [5.571, 14.47, 12.274], [3.741, 7.122, 2.583], [6.419, 13.759, 3.313], [11.522, 0.252, 6.62], [14.763, 15.117, 1.214], [14.341, 10.181, 11.241], [14.375, 10.393, 8.422], [6.353, 0.322, 0.247], [10.665, 11.131, 14.747], [13.283, 7.271, 13.318], [7.941, 4.753, 8.71], [6.116, 12.265, 13.887], [13.451, 1.184, 13.419], [13.318, 1.357, 4.761], [6.159, 9.332, 8.766], [1.367, 6.603, 13.332], [2.085, 5.369, 8.0], [14.32, 9.945, 5.109], [13.561, 1.758, 9.444], [3.761, 12.033, 0.097], [1.985, 12.466, 11.138], [3.692, 5.09, 13.156], [9.028, 12.244, 1.453], [14.947, 5.624, 4.969], [2.988, 1.439, 9.642], [5.767, 1.586, 6.051], [9.978, 0.325, 13.543]]}}, "notes_on_the_results": {"why_null": "Values of youngs_modulus_gpa, bulk_modulus_gpa and shear_modulus_gpa that aren't known to be sound are left out."}, "run_times": ["melt and quench on a learned NEP in LAMMPS, and an anneal on PET-MAD-S 1.6, of which only 4 hot melts are used here, 6 runs (98 to 102 atoms): 977 to 1,087 s each on 4 vCPUs (AMD EPYC).", "r²SCAN+rVV10 dynamics in the DFT code, for one of a quench's four stages, 16 runs (98 to 102 atoms): 194 to 263 s each on one H100.", "r²SCAN+rVV10 relaxation, 4 runs (98 to 102 atoms): 194 to 675 s each on 8 vCPUs (AMD EPYC, Intel Xeon).", "r²SCAN optical spectrum and HSE06 levels in the DFT code, 4 runs (98 to 102 atoms): 222 to 301 s each on 16 vCPUs (Intel Xeon).", "r²SCAN+rVV10 elastic constants in the DFT code, with the ions' moves proposed by the learned potential PET-MAD-S 1.6, 4 runs (98 to 102 atoms): 240 to 1,112 s each on 16 vCPUs (AMD EPYC, Intel Xeon).", "r²SCAN response to a field in the DFT code, 3 runs (98 to 102 atoms): 23 to 26 s each on one H100.", "r²SCAN+rVV10 force constants in the DFT code, along moves proposed by the learned potential PET-MAD-S 1.6, 3 runs (98 to 102 atoms): 167 to 306 s each on 16 vCPUs (AMD EPYC, Intel Xeon)."]}